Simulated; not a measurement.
{"formula": "RbBaRhH6", "space_group": "F-43m", "property": "electric field gradients and quadrupole couplings", "method": {"name": "r²SCAN", "program": "dft", "known_error": "In our tests on 74 crystals, 83 quadrupole couplings of various elements lay typically 10% from the measured ones, and within 25% four times in five, though small ones can be far off."}, "notes": ["The gradients are for atoms at rest. Vzz is the tensor's principal value of largest size. A coupling is the size of eQVzz/h, for the isotope's tabulated quadrupole moment Q (Stone, IAEA, INDC(NDS)-0833, 2021).", "Our tests had no ²H.", "The remaining notes are on the crystal's structure and ground state.", "The gap in r²SCAN is typically 20 to 30% too narrow, by our tests."], "values": {"sites": {"Rb": {"Vzz_1e21_V_per_m2": 0.0}, "Ba": {"Vzz_1e21_V_per_m2": 0.0}, "Rh": {"Vzz_1e21_V_per_m2": 0.0}, "H": {"Vzz_1e21_V_per_m2": 1.0, "asymmetry": 0.07, "Vzz_axis": "along ⟨100⟩ (towards a neighbouring Rh)", "isotope": "2H", "quadrupole_coupling_size_MHz": 0.069, "highest_NQR_line_MHz": 0.053}}}, "structure": {"cell": {"a": 8.155}, "sites": [["Rb", "4a", 0, 0, 0], ["Ba", "4b", 0.5, 0.5, 0.5], ["Rh", "4c", 0.25, 0.25, 0.25], ["H", "24g", 0.0457, 0.25, 0.25]], "relaxed_in": "r²SCAN", "starting_structure": "a calculated one, made by putting other elements into a structure from the Materials Project or the Crystallography Open Database and relaxing it with the learned potential PET-OMat"}, "ground_state": {"method": "r²SCAN", "program": "dft", "energy_above_hull_meV_per_atom": 0, "magnetic_order": "none"}, "notes_on_the_results": {"notes": ["Among the atoms of H, Vzz lies along 3 different directions."]}, "run_times": {"this_property": ["r²SCAN single point with electric field gradients (9 atoms, 7×7×7 k-mesh): 7 s on 4 vCPUs (Intel Xeon)."]}}